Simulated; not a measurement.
{"formula": "LuAu2", "space_group": "I4/mmm", "property": "plasma frequency and Fermi velocity", "method": {"name": "r²SCAN", "program": "The DFT code and BoltzTraP2 26.3.1", "known_error": "In our tests on 28 metals, its plasma frequencies missed the measured ones by 13% in the median and were mostly too high, most of all in the magnets Fe and FeSn, at 1.7 and 2.6 times the measured."}, "notes": ["BoltzTraP2 interpolated the bands from 330 irreducible k-points. The sums over the Fermi surface are at 300 K, without spin–orbit coupling. The plasma frequency is Drude's, unscreened. All electrons are taken to have one mean free path λ, which isn't calculated. Correlations that make electrons heavier are left out."], "values": {"plasma_frequency_eV": 5.22, "rms_fermi_velocity_1e5_m_per_s": 8.14, "resistivity_times_mean_free_path_1e-16_ohm_m2": 15.5, "lowest_plasma_frequency_eV": 5.21, "highest_plasma_frequency_eV": 5.25, "resistivity_times_mean_free_path_along_best_axis_1e-16_ohm_m2": 14.1, "resistivity_times_mean_free_path_along_worst_axis_1e-16_ohm_m2": 16.3}, "structure": {"cell": {"a": 3.652, "c": 8.906}, "sites": [["Lu", "2a", 0, 0, 0], ["Au", "4e", 0, 0, 0.3356]], "relaxed_in": "r²SCAN", "starting_structure": "a calculated one from the Materials Project"}, "ground_state": {"method": "r²SCAN", "program": "dft", "energy_above_hull_meV_per_atom": 0, "magnetic_order": "none"}, "notes_on_the_results": {"notes": ["The plasma frequency is 5.21 eV in the ab plane and 5.25 along c, with a root mean square of 5.22. On their own k-mesh, these sums have 0.31 states per eV and atom at the Fermi level.", "The resistivity times λ is 16.3 × 10⁻¹⁶ Ω m² in the ab plane and 14.1 along c, with a harmonic mean of 15.5."]}, "run_times": {"this_property": ["r²SCAN single point with band energies, 3 runs (3 atoms, 864 k-points): from 9 s (bands at 117 k-points) to 11 s (bands at 330 k-points) on 4 vCPUs (AMD EPYC), summing to 29 s.", "BoltzTraP2, band interpolation and Boltzmann transport, 2 runs (3 atoms, 3 bands): 8 s (330 irreducible k-points) and 9 s (117 irreducible k-points) on 4 vCPUs (AMD EPYC).", "Together these used 3.1 vCPU-minutes."]}}